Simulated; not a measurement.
{"property": "binding of a point defect to a dislocation", "host": "InP", "host_structure": "zinc-blende", "dislocation": "Lomer edge dislocation", "burgers_vector": "1/2⟨110⟩, 4.18 Å long", "line": "⟨110⟩", "glide_plane": "{001}", "core": "In core", "form": "5/7 ring (rings as seen along the line)", "defect": "C in place of In", "series": ["Substitutes for In, and its vacancy, at the Lomer edge dislocation (In core) in InP, by defect", "C in place of In at the dislocations of InP, by dislocation"], "definition": "The defect's energy in the perfect crystal less that at its best place found at the core, each over the same cell without it, so that a positive value means attraction. The defect is defined by the atoms added and removed, and may take any shape. The main value has the Fermi level at the middle of each method's own gap, and on each side the charge that HSE06 makes stable there, among those found. The cores' own bands keep their filling. The guest has left its site and is bonded to In, as when it changes places with a neighbour, both at the core and in the perfect crystal. No start had the guest and that neighbour far apart, which may be lower still.", "cell": "A periodic cell of 560 atoms, 16.7 Å long along the line, has two straight dislocations of opposite sign. Each lies 21 Å from the nearest other, and the cell was strained to cancel its mean stress, except along the line. The two cores are chemically unlike, and can carry opposite charges, which shifts each one's electrostatic potential. One dislocation takes the defect.", "method": "Plane-wave PAW DFT in our DFT code, at 0 K, with no vibrations or spin–orbit coupling. Every run has a cutoff of 330 eV (the middle of its fade, and below the program's default for many elements) and Gaussian smearing of 0.01 eV. r²SCAN relaxed the structures, at its own lattice. The values in HSE06 and a dielectric-dependent r²SCAN hybrid (10.3% exact exchange, which is 1/ε∞ in r²SCAN) are single points on those. Each supercell's energy follows our DFT code's search for lower electronic states, magnetic ones included. The reference is a perfect supercell of 576 atoms with the same length along the line. Forces are under 0.02 eV/Å, at the k-point (¼, ¼, ¼). Charged cells have Kumagai and Oba's correction, with r²SCAN's static permittivity (a mean of 12.7), and the two cells are aligned by the potential at the atoms farthest from the cores. A charge counts only where our own test finds its carriers bound to the defect, and not spread through the cell or along a core. A carrier that only a hybrid's own relaxation would trap is missed.", "search": "At the core the learned potential PET-MAD made 54 relaxations, from unlike sites and from random leaps. At each charge of the main search another learned potential relaxed 34 starts. DFT relaxed 28 structures: the lowest of those and some sites picked for their strain or bonding, and at other charges its own lowest and some with a bond opened, and some in which the guest had changed places with a neighbour, on selected bonds only. The perfect crystal was searched likewise, with 15 in DFT, some from such a change of places.", "known_errors": "This kind of calculation missed its small check against measurements. In Si, r²SCAN binds neutral O 44% and neutral B 90% more strongly than measured, and neutral Au 53% more weakly, though measurements average over sites. A weaker check of sites, mostly against images of nitride alloys, passed with 9 of 10: in eight cases in GaN, AlN and diamond (four from one experiment) r²SCAN puts the solute on the observed side of the core, as its size alone would, and in GaN it picks the dislocation that gathers more Al, but not the one that gathers more Mg. Binding energies in other hosts, and the charge levels, are unchecked. In 15 repeats, a cell with 1.8 times the atoms changed r²SCAN's binding by 0.025 eV (3%) on average, and by up to 0.08 eV (20%) for a charged dopant in GaAs. In 5, a longer line changed it by 0.016 eV (1%) on average. In 29 random cases, two searches from different seeds, one twice as wide and neither with exchanges of atoms, gave main values within 0.05 eV in 25. For a vacancy and an interstitial in SiC they differed by 0.6 and 0.7 eV (19 and 66%). In 6 cases the energy at some charge differed by over 0.1 eV, so the other charges and the levels are less sure. On 67 bindings in 14 semiconductors, r²SCAN in VASP differed by 0.024 eV (2%) on average, and at most by 0.18 eV (43%), for Cu in InP. That leaves out five in which VASP ended in another spin state, and those in which it gave no value. In 58 tests of r²SCAN, PBEsol and RPBE on small cells, these settings gave forces within 0.5% of those at 600 eV with the default cores.", "doubts": ["A charged defect's binding here includes the electrostatic potential of a charged line, which depends on the distance to the other core, and in a real crystal on its screening.", "Some of these results are doubtful; see the notes after them."], "charge": {"at_the_core": 1, "in_the_perfect_crystal": 1}, "binding_energy_eV": {"r²SCAN": 2.44, "HSE06": 2.57, "dielectric-dependent r²SCAN hybrid": 2.55}, "agreement": "All find attraction. They span 0.13 eV, or 5% of their mean size.", "by_charge": {"+3": {"r²SCAN at the core": "1 P + 3 In at 1.78–2.30 Å, 0.0 μB, but not stable while the clean core is neutral, so the core itself may hold these carriers", "r²SCAN in the perfect crystal": "not calculated"}, "+2": {"r²SCAN at the core": "1 P + 3 In at 1.78–2.31 Å, 1.0 μB, but not stable while the clean core is neutral, so the core itself may hold these carriers", "r²SCAN in the perfect crystal": "not calculated"}, "+1": {"r²SCAN at the core": "1 P + 3 In at 1.78–2.33 Å, 0.0 μB", "r²SCAN in the perfect crystal": "1 P + 3 In at 1.79–2.36 Å, 0.0 μB", "binding_eV": {"r²SCAN": 2.44, "HSE06": 2.57}}, "0": {"r²SCAN at the core": "leaves electrons in a band", "r²SCAN in the perfect crystal": "3 P at 1.86 Å, 1.0 μB"}, "−1": {"r²SCAN at the core": "leaves electrons in a band", "r²SCAN in the perfect crystal": "3 P at 1.83 Å, 0.0 μB"}, "−2": {"r²SCAN at the core": "not calculated", "r²SCAN in the perfect crystal": "leaves electrons in a band"}, "−3": {"r²SCAN at the core": "not calculated", "r²SCAN in the perfect crystal": "leaves electrons in a band"}}, "charge_levels": {"about": "Transitions between the charges that count, in eV above the perfect crystal's valence edge, so with no shallow, hydrogen-like ones. HSE06 has only the charges that r²SCAN makes stable, or nearly so, in or near its gap, at the core or in the crystal. The core's are given only within the window in which the clean core stays neutral, as judged by the clean array's bands and by opening a bond to trap two carriers.", "r²SCAN": {"crystal's_gap": 1.03, "in_the_perfect_crystal": {"+1/0": 0.95}, "window": [0.37, 0.61], "at_the_core": "none found", "binding_eV_with_the_Fermi_level_at_the_window's_ends": [2.44, 2.44]}, "HSE06": {"crystal's_gap": 1.36, "in_the_perfect_crystal": {"+1/0": 1.19, "0/−1": 1.28}, "window": [0.59, 0.91], "at_the_core": "none found", "binding_eV_with_the_Fermi_level_at_the_window's_ends": [2.57, 2.57]}}, "by_place": {"about": "r²SCAN's binding at each unlike place that it relaxed, with the charge +1 there and in the perfect crystal. In the crystal the guest has changed places with a neighbour, so a place where it has kept its site is omitted, unless that is the best. Where the guest has left its site, x and y are its own, and the volume is that site's. ", "columns": ["x from the core's middle (Å)", "y", "the clean site's volume (% over the crystal's)", "nearest atoms", "binding (eV)"], "rows": [[0.0, -6.1, -9.2, "1 P + 3 In at 1.78–2.33 Å", 2.44], [1.6, -3.7, -9.2, "1 P + 3 In at 1.75–2.33 Å", 2.42], [-1.8, -3.3, 5.7, "1 P + 3 In at 1.78–2.36 Å", 2.39], [-2.8, -0.6, 5.7, "1 P + 3 In at 1.83–2.39 Å", 1.93]]}, "structures_in_r²SCAN": {"about": "Of the main states. Atoms are given in Å from the guest, with z along the line, and at the core y normal to {001}. The crystal's nearest neighbours are 2.56 Å apart. A Löwdin charge depends on its basis, and suits only a comparison of the two places.", "clean_core": {"period_ang": 4.18, "in_8.35_ang_of_line": {"rings_of_3_4_5_or_7_atoms": {"5": 4, "7": 4}, "atoms_without_their_four_usual_neighbours": {"In bonded to 1 In and 3 P": 4}}, "shortest_and_longest_bonds_ang": {"In–P": [2.47, 2.79], "In–In": [2.74, 2.74]}, "least_and_greatest_bond_angle_deg": [99, 133]}, "at_the_core": {"ang_from_the_core's_middle": 6.1, "side": "the extra half-plane's (compressed)", "clean_site's_Voronoi_volume_percent_over_the_crystal's": -9.2, "clean_site's_neighbours": {"P": 4}, "electron's_potential_energy_at_the_clean_site_over_the_far_atoms'_eV": 0.72, "nearest_atoms": "1 P + 3 In at 1.78–2.33 Å", "ang_off_its_site": 2.11, "host_atoms_that_moved_over_0.3_bonds": 1, "Lowdin_charge_e": -0.84, "moment_added_to_the_cell_muB": 0.0, "charge_correction_eV": 0.06, "shape": "The guest has left its site and is bonded to In, as when it changes places with a neighbour. The clean site is the one that it has left.", "atoms": ["C 0.00 0.00 0.00", "P 0.00 1.02 1.46", "In -1.81 -1.34 -0.22", "In 1.81 -1.34 -0.22", "In 0.00 1.10 -2.06", "P -1.70 2.42 1.65", "P 1.70 2.42 1.65", "P 0.00 -0.05 3.48", "P 2.06 -2.97 1.70", "P -2.06 -2.97 1.70", "P -4.04 -0.16 -0.36", "P 4.04 -0.16 -0.36", "P 1.94 2.65 -2.40", "P -1.93 2.65 -2.40", "P -2.02 -2.85 -2.30", "P 2.02 -2.85 -2.30", "In 1.36 4.05 -0.37", "In -1.36 4.05 -0.37", "P 0.00 -0.14 -4.35", "In 3.93 1.22 1.72", "In -3.93 1.22 1.72", "In 2.05 -1.56 3.76", "In -2.05 -1.56 3.76"]}, "in_the_perfect_crystal": {"nearest_atoms": "1 P + 3 In at 1.79–2.36 Å", "ang_off_its_site": 2.15, "host_atoms_that_moved_over_0.3_bonds": 1, "Lowdin_charge_e": -0.81, "moment_added_to_the_cell_muB": 0.0, "charge_correction_eV": 0.06, "shape": "The guest has left its site and is bonded to In, as when it changes places with a neighbour.", "atoms": ["C 0.00 0.00 0.00", "P 0.00 -1.79 0.00", "In 2.13 1.02 0.00", "In -1.06 1.02 1.85", "In -1.06 1.02 -1.85", "P -2.08 -2.80 0.00", "P 1.04 -2.79 1.81", "P 1.04 -2.79 -1.81", "P -3.56 0.43 2.06", "P -3.56 0.43 -2.06", "P 3.56 0.43 -2.06", "P 3.56 0.43 2.06", "P 0.00 0.43 4.12", "P 0.00 0.43 -4.12", "P -1.16 3.64 2.02", "P -1.16 3.64 -2.02", "P 2.34 3.64 0.00"]}}, "notes_on_the_results": {"doubts": ["So whatever happens over about 5 Å from a core may owe more to the cell than to a lone dislocation."]}, "run_times": ["r²SCAN relaxation of the host alone in the dipole's cell, with a search for lower electronic states, in our DFT code (560 atoms): 52 s on one H200.", "a search of a defect's sites and shapes, with the learned potential PET-MAD, 2 runs (560 to 576 atoms): 231 to 377 s each on 16 vCPUs (AMD EPYC).", "r²SCAN relaxation of the defect in the dipole's cell, with a search for lower electronic states, in our DFT code, 28 runs (560 atoms): 48 to 159 s each on one H100.", "relaxations with a learned potential, and not DFT, 10 runs (560 to 576 atoms): 3 to 11 s each on one shared H100.", "r²SCAN relaxation of the host after the guest has left, in the dipole's cell, with a search for lower electronic states, in our DFT code, 3 runs (560 atoms): 401 to 412 s each on one H100.", "HSE06 single point of the defect in the dipole's cell, with a search for lower electronic states, in our DFT code, 3 runs (560 atoms): 112 to 120 s each on one H100.", "HSE06 single point of the host alone in the dipole's cell, with a search for lower electronic states, in our DFT code (560 atoms): 99 s on one H200.", "r²SCAN relaxation of carriers that the clean core traps, in the dipole's cell, with a search for lower electronic states, in our DFT code (560 atoms): 52 s on one H200.", "HSE06 single point of carriers that the clean core traps, in the dipole's cell, with a search for lower electronic states, in our DFT code (560 atoms): 107 s on one H100.", "r²SCAN relaxation of carriers that the clean core traps, in the dipole's cell, with a search for lower electronic states, in our DFT code (560 atoms): 63 s on one H100.", "dielectric-dependent r²SCAN hybrid single point of the defect in the dipole's cell, with a search for lower electronic states, in our DFT code (560 atoms): 136 s on one H100.", "dielectric-dependent r²SCAN hybrid single point of the host alone in the dipole's cell, with a search for lower electronic states, in our DFT code (560 atoms): 132 s on one H200.", "r²SCAN relaxation of the host alone in the perfect supercell, with a search for lower electronic states, in our DFT code (576 atoms): 46 s on one H100.", "r²SCAN relaxation of the defect in the perfect supercell, with a search for lower electronic states, in our DFT code, 9 runs (576 atoms): 52 to 161 s each on one H200.", "r²SCAN relaxation of the defect in the perfect supercell, with a search for lower electronic states, in our DFT code, 6 runs (576 atoms): 52 to 140 s each on one H100.", "HSE06 single point of the defect in the perfect supercell, with a search for lower electronic states, in our DFT code (576 atoms): 132 s on one H100.", "HSE06 single point of the host alone in the perfect supercell, with a search for lower electronic states, in our DFT code (576 atoms): 111 s on one H200.", "HSE06 single point of the defect in the perfect supercell, with a search for lower electronic states, in our DFT code, 2 runs (576 atoms): 122 s each on one H200.", "dielectric-dependent r²SCAN hybrid single point of the defect in the perfect supercell, with a search for lower electronic states, in our DFT code (576 atoms): 165 s on one H100.", "dielectric-dependent r²SCAN hybrid single point of the host alone in the perfect supercell, with a search for lower electronic states, in our DFT code (576 atoms): 148 s on one H200."]}